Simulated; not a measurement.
{"formula": "RuRh2Al8", "space_group": "Immm", "property": "relaxed structure and formation energy", "method": {"name": "r²SCAN", "program": "dft", "known_error": "On alloys and other crystals with few anions or none in our tests, it missed measured formation enthalpies by 0.05 eV per atom and volumes by 1.5% on average. Its competing phases and elements may have used any of our builds. Put on one zero, their energies agreed within 0.13 meV per atom in nine of ten, but about one magnetic run in fifty ended in another state."}, "notes": ["A learned potential took the relaxation's first steps, and DFT finished it. No distortion of lower symmetry was looked for, except any that an order of spins or orbitals brings, so the crystal may be unstable against one.", "The hull is built from a list of measured and predicted phases of these elements, in the same method. Most of those were relaxed by a learned potential and then loosely by DFT, which in a few left the potential's cell as it was.", "In our tests the cohesive energies of 22 transition metals missed by 0.4 eV per atom on average, and a compound carries its elements' errors in proportion.", "The states at the Fermi level are averaged over about 0.1 eV.", "A label such as Al1 counts that element's sites, in the structure's order.", "The formation energy is relative to hcp Ru, fcc Rh and fcc Al.", "Our list of phases has no other structure of this formula, so none was compared."], "structure": {"cell": {"a": 4.071, "b": 7.325, "c": 10.861}, "sites": [["Ru", "2a", 0, 0, 0], ["Rh", "4i", 0, 0, 0.3011], ["Al", "4h", 0, 0.1859, 0.5], ["Al", "4j", 0.5, 0, 0.1404], ["Al", "8l", 0, 0.2802, 0.1599]], "relaxed_in": "r²SCAN", "before_relaxation": {"source": "a calculated one from the Alexandria database", "space_group": "Immm", "cell": {"a": 4.065, "b": 7.403, "c": 11.001}, "sites": [["Ru", "2a", 0, 0, 0], ["Rh", "4i", 0, 0, 0.3019], ["Al", "4h", 0, 0.1864, 0.5], ["Al", "4j", 0.5, 0, 0.1416], ["Al", "8l", 0, 0.2792, 0.1593]]}}, "values": {"formation_energy_eV_per_atom": -0.656, "energy_above_hull_meV_per_atom": 70, "cohesive_energy_eV_per_atom": 4.83, "band_gap_eV": 0.0, "states_at_fermi_level_per_eV_per_atom": 0.27, "unenhanced_sommerfeld_coefficient_mJ_per_K2_per_mol_of_atoms": 0.63, "density_g_per_cm3": 5.36, "volume_Å3_per_atom": 14.72, "magnetic_order": "none", "dimensions_of_bonding": 3, "is_polar": false, "nearest_neighbours_Å": {"Ru–Al": 2.54, "Rh–Al": 2.55}, "neighbours": {"Ru": "12 Al (4 at 2.54, 4 at 2.69 and 4 at 3.07 Å)", "Rh": "10 Al at 2.55 to 2.68 Å", "Al1": "2 Rh at 2.55 Å, 7 Al (4 at 2.69, 1 at 2.72 and 2 at 2.76 Å) and 2 Ru at 3.07 Å", "Al2": "2 Ru at 2.54 Å, 2 Rh at 2.68 Å and 9 Al at 2.70 to 3.05 Å", "Al3": "3 Rh (1 at 2.56 and 2 at 2.63 Å), 8 Al at 2.69 to 3.22 Å and 1 Ru at 2.69 Å"}, "shortest_distances_of_other_pairs_Å": {"Ru–Rh": 3.27}, "lowest_mixture_of_other_formulas": [{"formula": "Rh2Al5", "space_group": "P6_3/mmc", "share_of_atoms": 0.636, "formation_energy_eV_per_atom": -0.797, "structure_is_from": "the Materials Project"}, {"formula": "Ru4Al13", "space_group": "C2/m", "share_of_atoms": 0.309, "formation_energy_eV_per_atom": -0.57}, {"formula": "RuAl2", "space_group": "Fddd", "share_of_atoms": 0.054, "formation_energy_eV_per_atom": -0.769, "structure_is_from": "the Materials Project"}], "energy_above_that_mixture_meV_per_atom": 70}, "notes_on_the_results": {"notes": ["No lower state came from starting with parallel or opposed spins. The first, coarse run had moments, which died in the relaxation."]}, "run_times": {"relaxation_and_ground_state": ["The learned potential PET-MAD, first guess at the structure, which DFT may not use (11 atoms): 19 s on 4 vCPUs (Intel Xeon).", "r²SCAN single point, 7 runs (11 atoms): from 10 s (320 k-points, light settings) to 34 s (72 k-points, spin-polarised) on 4 vCPUs (Intel Xeon), summing to 2.1 min.", "r²SCAN single point, 4 runs (22 atoms, spin-polarised, light settings): from 8 s to 24 s (both of those: 144 k-points) on 16 vCPUs, summing to 59 s.", "r²SCAN relaxation, 3 runs (11 atoms): from 14 s (540 k-points, 5 steps) to 20 s (288 k-points, spin-polarised, 7 steps) on 16 vCPUs (Intel Xeon), summing to 50 s.", "r²SCAN single point with band energies (11 atoms, 288 k-points, bands at 233 k-points): 13 s on 16 vCPUs (Intel Xeon).", "Together these used 42 vCPU-minutes."]}}